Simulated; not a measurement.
{"formula": "LiAl(NH2)4", "space_group": "P2_1/c", "property": "self-trapping of a carrier as a small polaron", "of": {"carrier": "electron"}, "method": {"name": "r²SCAN+rVV10 supercell at one k-point, searched from several distortions in PBEsol, with the carrier's self-interaction avoided by taking its energy from an orbital of the distorted, neutral cell and its forces from a run with a twentieth of it", "program": "VASP 6.6.1, with our DFT code for the permittivities", "known_error": "In 34 cases in oxides and halides, of which only three were free holes, it agreed with measurement on whether a carrier traps itself."}, "notes": ["A starting distortion around a single atom was calculated for H, and for no other element. A lower state may have been missed, since the starting structures covered three of the eight sites of H.", "Only a few of the crystal's bonds and sites were distorted, so a trap elsewhere isn't ruled out.", "The remaining notes are on the crystal's structure and ground state.", "The gap in r²SCAN+rVV10 is typically 20 to 30% too narrow, by our tests."], "caution": "The crystal's structure or ground state is in some doubt; see the notes after the results.", "structure": {"cell": {"a": 7.173, "b": 7.07, "c": 11.601, "beta": 126.99}, "sites": [["Li", "4e", 0.1507, 0.0384, 0.3772], ["Al", "4e", 0.3631, 0.7373, 0.3569], ["N", "4e", 0.2063, 0.5404, 0.2252], ["N", "4e", 0.2578, 0.7409, 0.969], ["N", "4e", 0.2618, 0.5381, 0.75], ["N", "4e", 0.3113, 0.2382, 0.017], ["H", "4e", 0.1023, 0.6953, 0.4274], ["H", "4e", 0.1421, 0.5592, 0.6422], ["H", "4e", 0.2088, 0.5474, 0.1385], ["H", "4e", 0.2368, 0.2498, 0.5686], ["H", "4e", 0.2461, 0.115, 0.9605], ["H", "4e", 0.2525, 0.0942, 0.7633], ["H", "4e", 0.3657, 0.7203, 0.5742], ["H", "4e", 0.3913, 0.038, 0.2605]], "relaxed_in": "r²SCAN+rVV10", "starting_structure": "a calculated one from the Open Quantum Materials Database"}, "values": {"trapping_energy_eV": 0.0}, "ground_state": {"method": "r²SCAN+rVV10", "program": "our DFT code", "energy_above_hull_meV_per_atom": 0, "magnetic_order": "none"}, "notes_on_the_results": {"notes": ["The supercell has 112 atoms, and its images lie 10.1 Å apart. In that cell, at one mean-value k-point, away from Γ, VASP relaxed four starting distortions with PBEsol, in which none bound the electron, and then the likeliest of them with r²SCAN+rVV10. In r²SCAN+rVV10, at that k-point, the undistorted cell's lowest empty orbital is 73% on N and 19% on H, counting only what lies within spheres about the atoms, which would miss much of it if it is s-like.", "No self-trapped electron was found. From the likeliest starting structure it spread too far to count as localised in both functionals, even when the forces that it exerts on the atoms were artificially increased. So the trapping energy is given as 0. A large polaron, wider than the cell, isn't ruled out.", "The remaining notes are on the crystal's structure and ground state.", "Learned potentials relaxed some other structures of this formula and put them higher, and DFT didn't calculate them, so one may still be lower."]}, "run_times": {"this_property": ["Our DFT code, r²SCAN single point, 2 runs (56 atoms): 7 s (96 k-points) and 12 s (24 k-points) on 16 vCPUs.", "Our DFT code, r²SCAN single point with band energies, 2 runs (56 atoms, 24 k-points): 5 s (bands at 5 k-points) and 9 s (bands at 69 k-points) on 16 vCPUs (AMD EPYC).", "Our DFT code, r²SCAN DFPT Γ-point phonons, permittivity and Born charges with their ground state (56 atoms, 24 k-points, further k-points of its own for the field's response): 1.9 min on 16 vCPUs (Intel Xeon)."]}}